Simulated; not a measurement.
{"formula": "Ba2CrHfO6", "space_group": "I4/mmm", "property": "effective masses", "method": {"name": "r²SCAN+U without spin–orbit coupling or phonons, as the bare bands' conductivity masses, averaged over each edge's carriers at 300 K", "program": "The DFT code and BoltzTraP2 26.3.1", "known_error": "We have no test on magnets, whose masses depend strongly on the functional and the U."}, "notes": ["A carrier's mass is the harmonic mean over directions.", "The distance to the next band is the least at one k-point, among the states within 0.1 eV of the edge.", "The moments are held in their order, which a real crystal may have lost at 300 K. Another order, even of nearly the same energy, can halve or double a heavy mass.", "Values are capped at 50 mₑ. A heavier mass is only rough, and the interpolation's noise can make it far too light.", "These masses can depend strongly on the U, and with the same U two codes differed by a quarter in one of our tests. Real carriers in such a crystal may hop as small polarons, which are left out.", "The remaining notes are on the crystal's structure and ground state.", "r²SCAN+U can choose the wrong magnetic order, or give one to a crystal that really has none.", "With a U, an order of the d orbitals can distort a crystal far more than it really does."], "caution": "Some of these results are doubtful; see the notes after them.", "structure": {"cell": {"a": 5.681, "c": 8.184}, "sites": [["Ba", "4d", 0, 0.5, 0.25], ["Cr", "2a", 0, 0, 0], ["Hf", "2b", 0, 0, 0.5], ["O", "4e", 0, 0, 0.2463], ["O", "8h", 0.239, 0.239, 0]], "relaxed_in": "r²SCAN+U (U = 1 eV on Cr)", "starting_structure": "a calculated one from the Alexandria database"}, "values": {"electron_mass_mₑ": 0.8, "electron_masses_by_direction_mₑ": {"in the ab plane": 0.54, "along c": "over 50"}, "electron_density_of_states_mass_mₑ": 1.6, "effective_density_of_conduction_states_at_300_K_per_cm3": 5.1e+19, "distance_to_the_next_conduction_band_of_its_spin_eV": 1.51, "hole_mass_mₑ": 3.0, "hole_masses_by_direction_mₑ": {"in the ab plane": 3.9, "along c": 2.0}, "hole_density_of_states_mass_mₑ": 4.6, "effective_density_of_valence_states_at_300_K_per_cm3": 2.5e+20, "distance_to_the_next_valence_band_of_its_spin_eV": 0.0}, "ground_state": {"method": "r²SCAN+U", "program": "dft", "energy_above_hull_meV_per_atom": 56, "magnetic_order": "antiferromagnetic"}, "notes_on_the_results": {"notes": ["Electrons: 0.54 mₑ in the ab plane and 120 along c, with a harmonic mean of 0.80. Their density-of-states mass, with all bands and valleys, is 1.61 mₑ. At the edge's own wavevector, the next band of its spin lies 1.53 eV higher. Among the states within 0.1 eV of the edge, that vertical distance falls to about 1.51 eV.", "Two bands of one spin meet at the valence top, to within 5 meV.", "The gap of these bands, 0.30 eV, is well under HSE06's, 1.77, but HSE06 can overstate the gaps of such compounds, so either may be the nearer.", "The real crystal may be a metal, without these band edges.", "The magnetic cell is twice as large as the crystal's primitive cell. That folds the bands, so the next band can be the same one, brought from another wavevector.", "The remaining notes are on the crystal's structure and ground state.", "The crystal's relaxation began in space group Fm-3m with 10 atoms in the primitive cell, and didn't keep that symmetry.", "Against the structure on which the magnetic orders were first compared, the lowest one's relaxation strains the crystal by up to 1.3%.", "In our tests on oxides of tetravalent or pentavalent Cr, so narrow a gap in r²SCAN with a U was typically a quarter of HSE06's. So it may be several times too narrow, though the only one that we could set against measurement was too wide."]}, "run_times": {"this_property": ["r²SCAN+U single point with band energies, 6 runs (20 atoms, 200 k-points, spin-polarised): from 20 s (bands at 30 k-points) to 2.9 min (bands at 320 k-points) on 16 vCPUs, summing to 8.0 min.", "BoltzTraP2, band interpolation and Boltzmann transport (20 atoms, 14 bands, 306 irreducible k-points): 11 s on 4 vCPUs (AMD EPYC).", "Together these used 2.1 vCPU-hours."]}}